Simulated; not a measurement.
{"formula": "Pd5Zn2In", "space_group": "Pbam", "property": "relaxed structure and formation energy", "method": {"name": "r²SCAN", "program": "dft", "known_error": "On alloys and other crystals with few anions or none in our tests, it missed measured formation enthalpies by 0.05 eV per atom and volumes by 1.5% on average. Its competing phases and elements may have used any of our builds. Put on one zero, their energies agreed within 0.13 meV per atom in nine of ten, but about one magnetic run in fifty ended in another state."}, "notes": ["A learned potential took the relaxation's first steps, and DFT finished it. No distortion of lower symmetry was looked for, except any that an order of spins or orbitals brings, so the crystal may be unstable against one.", "The hull is built from a list of measured and predicted phases of these elements, in the same method. Most of those were relaxed by a learned potential and then loosely by DFT, which in a few left the potential's cell as it was.", "In our tests the cohesive energies of 22 transition metals missed by 0.4 eV per atom on average, and a compound carries its elements' errors in proportion.", "The states at the Fermi level are averaged over about 0.1 eV.", "A label such as Pd1 counts that element's sites, in the structure's order.", "The formation energy is relative to fcc Pd (ferromagnetic in r²SCAN, unlike the real metal; the moments lower that metal by about 10 meV per Pd atom), hcp Zn and tetragonal In."], "structure": {"cell": {"a": 5.489, "b": 10.802, "c": 4.089}, "sites": [["Pd", "2a", 0, 0, 0], ["Pd", "4g", 0.0749, 0.2566, 0], ["Pd", "4h", 0.207, 0.6179, 0.5], ["Zn", "4h", 0.1799, 0.8611, 0.5], ["In", "2c", 0, 0.5, 0]], "relaxed_in": "r²SCAN", "before_relaxation": {"source": "a calculated one from the Alexandria database", "space_group": "Pbam", "cell": {"a": 5.556, "b": 10.904, "c": 4.125}, "sites": [["Pd", "2a", 0, 0, 0], ["Pd", "4g", 0.0693, 0.2557, 0], ["Pd", "4h", 0.2093, 0.6176, 0.5], ["Zn", "4h", 0.1831, 0.8611, 0.5], ["In", "2c", 0, 0.5, 0]]}}, "values": {"formation_energy_eV_per_atom": -0.515, "energy_above_hull_meV_per_atom": 50, "cohesive_energy_eV_per_atom": 3.75, "band_gap_eV": 0.0, "states_at_fermi_level_per_eV_per_atom": 0.25, "unenhanced_sommerfeld_coefficient_mJ_per_K2_per_mol_of_atoms": 0.59, "density_g_per_cm3": 10.65, "volume_Å3_per_atom": 15.15, "magnetic_order": "none", "dimensions_of_bonding": 3, "is_polar": false, "nearest_neighbours_Å": {"Pd–Zn": 2.61, "Pd–In": 2.66}, "neighbours": {"Pd1": "4 Zn at 2.72 Å, 2 In at 2.74 Å and 6 Pd (2 at 2.80 and 4 at 2.90 Å) [cuboctahedron]", "Pd2": "1 In at 2.66 Å, 4 Zn (2 at 2.70 and 2 at 2.78 Å) and 7 Pd (2 at 2.75, 3 at 2.80 and 2 at 2.90 Å) [cuboctahedron]", "Pd3": "4 Zn at 2.61 to 2.90 Å, 2 In at 2.66 Å and 6 Pd (2 at 2.80 and 4 at 2.90 Å) [cuboctahedron]", "Zn": "10 Pd at 2.61 to 2.90 Å and 2 In at 3.09 Å [cuboctahedron]", "In": "8 Pd (6 at 2.66 and 2 at 2.74 Å) and 4 Zn at 3.09 Å [distorted cuboctahedron]"}, "shortest_distances_of_other_pairs_Å": {"Zn–Zn": 3.59}, "lowest_mixture_of_other_formulas": [{"formula": "Pd3In", "space_group": "I4/mmm", "share_of_atoms": 0.5, "formation_energy_eV_per_atom": -0.503, "structure_is_from": "the Materials Project"}, {"formula": "PdZn", "space_group": "P4/mmm", "share_of_atoms": 0.5, "formation_energy_eV_per_atom": -0.596, "structure_is_from": "the Materials Project"}], "energy_above_that_mixture_meV_per_atom": 34}, "notes_on_the_results": {"notes": ["The crystal lies 50 meV per atom above another structure of this formula, one built by analogy with a form of Pd₅Zn₂Tl, in space group I4/mmm. That structure has a formation energy of −0.565 eV per atom and 15.0 Å³ per atom, and is listed with 8 atoms in its primitive cell. On its own mesh of k-points, that structure's gap is zero in r²SCAN.", "No lower state came from starting with parallel spins.", "Its electrons could fill whole bands, but these overlap the next by at least 1.49 eV."]}, "run_times": {"relaxation_and_ground_state": ["The learned potential PET-MAD, first guess at the structure, which DFT may not use (16 atoms): 11 s on 4 vCPUs (Intel Xeon).", "r²SCAN single point, 2 runs (16 atoms): 24 s (140 k-points, light settings) and 30 s (48 k-points, spin-polarised) on 4 vCPUs (Intel Xeon).", "r²SCAN single point, 3 runs (16 atoms): from 15 s (140 k-points, spin-polarised, light settings) to 29 s (378 k-points) on 16 vCPUs (Intel Xeon), summing to 62 s.", "r²SCAN relaxation, 2 runs (16 atoms): 9 s (168 k-points, 4 steps) and 26 s (378 k-points, 5 steps) on 16 vCPUs.", "r²SCAN single point with band energies (16 atoms, 180 k-points, bands at 183 k-points): 25 s on 16 vCPUs (Intel Xeon).", "Together these used 37 vCPU-minutes."]}}